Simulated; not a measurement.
{"step": "Ti(N(CH3)2)2N* + H* → Ti(N(CH3)2)N* + HN(CH3)2*", "face": "TiN(100)", "about": "Part of a network of reactions for the thermal atomic layer deposition of TiN on itself. The slab was cut from the crystal at rev-vdW-DF2's lattice (a = 4.230 Å), and is 6.4 Å thick, with its lowest 50% of atoms held and N and Ti outermost. In rev-vdW-DF2 it had the lowest surface energy of 6 endings with the film's own formula, of 6 low-index faces that aren't polar, each in its smallest cell. In rev-vdW-DF2's tests of this slab with Cl, CO and an adatom, a finer k-mesh than the energies' moved an energy of adsorption by up to 0.03 eV (1.4%), a wider cell (where the site was the same) by 0.010 eV (0.5%), and more held layers by 0.12 eV (6.2%), where the percentages are of those energies' mean size. Its low work function can bring the program's warning of density in the vacuum, but 7.5 Å more vacuum moved the energies of NH₃, NH₂ and Br by under 0.001 eV (0.1% of their binding). Vibrations are taken on a rigid slab, so by the reduced mass the stretch of a bond to one of its N, other than H's, can be a quarter or more too low.", "method": "Plane-wave PAW DFT in our DFT code. rev-vdW-DF2 made the structures and vibrations, from starts that learned potentials proposed, and r²SCAN+rVV10, optB88-vdW and RPBE are single points on those structures. optB88-vdW is close kin to rev-vdW-DF2, so their agreement shows little, and RPBE has no dispersion, so it binds large fragments too weakly. A star marks what is adsorbed. Each fragment is alone in its cell on a clean face, where a film that grows is crowded and rough. Energies are electronic, with no zero-point energy unless they say so. The slab is Ti48N48, with its lowest 48 atoms held, in a cell of 1.07 nm² by 25 Å, with a dipole correction. Its k-mesh is 2×2 shifted for structures and 3×3 for energies, which are extrapolated from a Gaussian smearing of 0.2 eV. Each energy had a search for lower electronic states. rev-vdW-DF2's also tested for a magnet, and the other methods have spin only where it found one. Wavenumbers are with the slab held still, so by the reduced mass the stretch of a bond to one of its atoms is too low, by up to about half where that atom is much the lighter. Reactants and products are each at their lowest found, and apart, from runs that aren't among those timed here. Atoms count as bonded within 1.22 times the sum of their covalent radii plus 0.1 Å, and hollows of different stacking aren't told apart.", "search": "The learned potential PET-MAD began 36 scans and 80 guesses with the bonds half made, and refined the lowest. Another learned potential climbed from 32 copies of the lowest tops. DFT tried 1 of the lowest paths, and a lower one may exist. Moves between sites and conformers are taken to be faster than the step. One calculator jumped between all these structures, which is the likely cause of any warning on its trajectory's energy.", "known_errors": ["Against 15 barriers of small molecules on Ru, Rh, Ir and NiAl, derived from measurements (three are those of functionals that match molecular beams, one of them RPBE), the mean absolute error was 0.41 eV (46% of the mean size) in rev-vdW-DF2, 0.50 (55%) in r²SCAN+rVV10, 0.35 (39%) in optB88-vdW and 0.16 (18%) in RPBE. On average rev-vdW-DF2 put the 7 from the gas 0.56 eV (77%) too low, the 5 splittings on the surface 0.29 eV (31%) too low and the 3 recombinations 0.28 eV (22%) too high. In rev-vdW-DF2, 29 differences between them of over 0.2 eV (0.87 on average) were 58% off, and 86% had the right sign. So rev-vdW-DF2 missed our pass mark (0.2 eV and 25%, with differences under 50% off and 85% right in sign). RPBE met it. Trends between faces are barely tested. No measured case had a halogen, a precursor or a large ligand, or was on Mo or a silicide.", "In all 26 whole reactions that were checked against tabulated enthalpies (of metal halides, carbonyls and RuO₄), all four methods put the way from the gaseous precursor to the film too far uphill, by a mean 1.6 to 1.9 eV a molecule (47% to 57% of the mean size). Their spread doesn't show this error, and how it's shared among the steps is unknown.", "A random 162 steps were searched again on PET-MAD alone, about three times as hard and from another seed. In rev-vdW-DF2 its top was over 0.1 eV lower (about 14% of a typical barrier) in 24, and that much higher in 11. Only 10 of the lower ones were converged saddles that lead to the products, and those were at most 0.5 eV lower.", "As a test of the program alone, VASP made r²SCAN+rVV10 single points on the same structures for 1099 steps of smaller fragments without spin. Its barriers differed from our DFT code's by a mean 0.004 eV (0.6% of their mean size), and by at most 0.03."], "outcome": "The top is a saddle that was converged on DFT's forces, with a negative curvature along its mode. DFT relaxations from its two sides gave the structures before and after it. Those could stop at 0.05 eV/Å, so either may be a shelf and no true minimum. It's the highest point of a path of several stages, not all of which DFT followed.", "top_above_the_reactants_eV": {"rev-vdW-DF2": 1.45, "r²SCAN+rVV10": 1.77, "optB88-vdW": 1.56, "RPBE": 1.17, "range": "0.60 eV, 40% of their mean size (0.32 eV without RPBE)"}, "reaction_energy_eV": {"rev-vdW-DF2": 0.91, "r²SCAN+rVV10": 1.12, "optB88-vdW": 1.03, "RPBE": 0.79, "range": "0.33 eV, 34% of their mean size (0.21 eV without RPBE)", "signs": "agree"}, "rates": {"about": "By transition-state theory, at kT/h over the highest in free energy of the top and the two sides, with no tunnelling, diffusion or count of equivalent paths. Where two fragments meet, a constant is per site, and is to be multiplied by both coverages. The adsorbate's atoms vibrate harmonically on a rigid slab, with imaginary modes and those under 50 cm⁻¹ raised to that, which understates the entropy of what is loosely bound.", "°C": [200, 300, 400], "forward": {"rev-vdW-DF2_zero_point_change_to_the_top_eV": 0.13, "rev-vdW-DF2_prefactor_over_the_top_at_300_°C_per_s": "4.6e+13", "log10_rate_constant_per_s": {"rev-vdW-DF2": [-3.2, -0.3, 1.8], "r²SCAN+rVV10": [-6.6, -3.1, -0.6], "optB88-vdW": [-4.4, -1.2, 1.0], "RPBE": [-0.2, 2.2, 3.9], "range": [6.4, 5.3, 4.5], "range_without_RPBE": [3.4, 2.8, 2.4]}}, "backward": {"rev-vdW-DF2_zero_point_change_to_the_top_eV": -0.06, "rev-vdW-DF2_prefactor_over_the_top_at_300_°C_per_s": "7.3e+12", "log10_rate_constant_per_s": {"rev-vdW-DF2": [7.7, 8.7, 9.3], "r²SCAN+rVV10": [6.6, 7.7, 8.5], "optB88-vdW": [7.8, 8.7, 9.4], "RPBE": [9.5, 10.1, 10.5], "range": [2.9, 2.4, 2.0], "range_without_RPBE": [1.2, 1.0, 0.9]}}}, "in_rev-vdW-DF2": {"apart": {"Ti(N(CH3)2)2N*": "Ti to 1 N and 4 Ti; N to 1 Ti (×3)", "H*": "H to 1 Ti", "Ti(N(CH3)2)N*": "Ti to 1 N and 4 Ti; N to 1 Ti (×2)", "HN(CH3)2*": "N to 1 Ti"}, "along_the_path": {"before": {"eV_against_the_top_on_the_structures_mesh": -1.1, "parting_Ti1–N15_Å": 2.25, "forming_N15–H21_Å": 1.04, "bonded": "Ti to 1 N and 4 Ti; N to 1 Ti (×2)"}, "top": {"eV_against_the_top_on_the_structures_mesh": 0.0, "parting_Ti1–N15_Å": 3.8, "forming_N15–H21_Å": 1.02, "bonded": "Ti to 1 N and 4 Ti; N to 1 Ti (×2)"}, "after": {"eV_against_the_top_on_the_structures_mesh": -0.68, "parting_Ti1–N15_Å": 5.27, "forming_N15–H21_Å": 1.03, "bonded": "Ti to 1 N and 4 Ti; N to 1 Ti (×3)"}}, "at_the_top": {"bonds_to_the_slab_Å": {"Ti1–N(s)": [1.97], "Ti1–Ti(s)": [2.77, 2.91, 3.17, 3.18], "N6–Ti(s)": [2.31], "N20–Ti(s)": [1.94]}, "own_bonds_Å": {"Ti1–N6": 2.06, "C2–N6": 1.47, "N6–C7": 1.46, "C11–N15": 1.46, "N15–C16": 1.45, "Ti1–N20": 1.73}, "bader_charge_e": -0.31, "bader_charges_e": {"Ti1": 1.58, "C2": 0.31, "N6": -1.16, "C7": 0.31, "C11": 0.33, "N15": -0.97, "C16": 0.3, "N20": -1.22}, "work_function_eV": {"clean": 3.17, "with_it": 2.72}, "d_band_centre_of_the_bonded_atoms_when_clean_eV": 0.79, "largest_move_of_a_slab_atom_Å": 0.33, "wavenumbers_cm-1": "73i 53 83 87 92 108 114 133 148 171 187 227 241 252 272 288 307 314 326 385 397 504 518 743 822 915 922 1014 1025 1044 1062 1104 1111 1125 1134 1204 1229 1343 1369 1393 1405 1412 1427 1430 1435 1436 1438 1452 1460 1462 2738 2787 2825 2857 2863 2866 2883 2885 2956 2977 3003 3031 3370", "structure_Å": "Ti1 0.00 0.00 2.01; C2 -1.47 2.54 2.85; H3 -1.60 3.62 2.60; H4 -1.46 2.47 3.96; H5 -2.33 1.97 2.48; N6 -0.23 2.03 2.27; C7 0.89 2.78 2.83; H8 1.86 2.39 2.47; H9 0.85 3.85 2.54; H10 0.88 2.76 3.94; C11 4.60 -0.17 3.58; H12 5.58 -0.35 3.11; H13 4.38 0.90 3.49; H14 4.69 -0.41 4.66; N15 3.57 -0.94 2.89; C16 2.27 -0.86 3.52; H17 2.23 -1.23 4.57; H18 1.56 -1.49 2.93; H19 1.94 0.20 3.55; N20 -1.63 -0.57 2.07; H21 3.85 -1.92 2.81; Ti(s) -1.99 -0.56 0.17; Ti(s) 0.59 -2.26 -0.13; Ti(s) 2.32 0.30 -0.14; Ti(s) -0.27 2.05 -0.04; N(s) 0.17 -0.10 0.06"}}, "run_times": ["a search for a fragment's poses with the learned potential PET-MAD (116 atoms): 1,100 s on 16 vCPUs (AMD EPYC).", "a search for a step's saddles with the learned potential PET-MAD (117 atoms): 5,246 s on 16 vCPUs (AMD EPYC).", "rev-vdW-DF2 search for a saddle and its ends in our DFT code, with the learned potential PET-MAD choosing the steps (117 atoms): 677 s on 16 vCPUs (AMD EPYC).", "rev-vdW-DF2 relaxation of a slab in our DFT code (96 atoms): 72 s on 16 vCPUs (Intel Xeon).", "rev-vdW-DF2 single point on a slab in our DFT code, with a search for lower electronic states, 3 runs (96 to 117 atoms): 53 to 519 s each on 16 vCPUs (AMD EPYC, Intel Xeon).", "r²SCAN+rVV10 single point on a slab in our DFT code, with a search for lower electronic states, 2 runs (96 to 117 atoms): 141 to 223 s each on 16 vCPUs (AMD EPYC).", "optB88-vdW single point on a slab in our DFT code, with a search for lower electronic states, 2 runs (96 to 117 atoms): 53 to 73 s each on 16 vCPUs (AMD EPYC).", "RPBE single point on a slab in our DFT code, with a search for lower electronic states, 2 runs (96 to 117 atoms): 125 to 130 s each on 16 vCPUs (Intel Xeon).", "searches for saddles and their ends with a learned potential, and not DFT (117 atoms): 22 s on one shared H100.", "rev-vdW-DF2 force constants of an adsorbate by finite differences in our DFT code, 4 runs (117 atoms): 527 to 699 s each on 16 vCPUs (AMD EPYC, Intel Xeon)."]}